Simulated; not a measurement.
{"formula": "Mg2HgCdSe4", "space_group": "I-42m", "property": "self-trapping of a carrier as a small polaron", "of": {"carrier": "electron"}, "method": {"name": "r²SCAN+rVV10 supercell at one k-point, searched from several distortions in PBEsol, with the carrier's self-interaction avoided by taking its energy from an orbital of the distorted, neutral cell and its forces from a run with a twentieth of it, and corrected for the cell's size", "program": "VASP 6.6.1, with our DFT code for the permittivities, and pydefect 0.10.1 for the correction", "known_error": "In 34 cases in oxides and halides, of which only three were free holes, it agreed with measurement on whether a carrier traps itself."}, "notes": ["A starting distortion around a single atom was calculated for Hg, and for no other element.", "The values leave out spin–orbit coupling.", "The remaining notes are on the crystal's structure and ground state.", "The gap in r²SCAN+rVV10 is typically 20 to 30% too narrow, by our tests.", "With spin–orbit coupling a gap in r²SCAN+rVV10 is usually too narrow, so it needn't be nearer the real one than the gap without."], "values": {"trapping_energy_eV": 0.0}, "structure": {"cell": {"a": 6.047, "c": 11.946}, "sites": [["Mg", "4d", 0, 0.5, 0.25], ["Hg", "2a", 0, 0, 0], ["Cd", "2b", 0, 0, 0.5], ["Se", "8i", 0.2481, 0.2481, 0.3686]], "relaxed_in": "r²SCAN+rVV10", "starting_structure": "a calculated one from the Alexandria database"}, "ground_state": {"method": "r²SCAN+rVV10", "program": "our DFT code", "energy_above_hull_meV_per_atom": 26, "magnetic_order": "none"}, "notes_on_the_results": {"notes": ["The supercell has 48 atoms, and its images lie 11.3 Å apart. In that cell, at one mean-value k-point, away from Γ, VASP relaxed one starting distortion with PBEsol, in which it never bound the electron, and then that one with r²SCAN+rVV10. In r²SCAN+rVV10, at that k-point, the undistorted cell's lowest empty orbital is 58% on Se, 26% on Hg and 11% on Cd, counting only what lies within spheres about the atoms, which would miss much of it if it is s-like.", "No self-trapped electron was found. Held on a single Hg (one with 4 Se neighbours), it costs 0.86 eV more than a free electron at the conduction-band bottom, and is on the verge of spreading out. So the trapping energy is given as 0. A large polaron, wider than the cell, isn't ruled out."]}, "run_times": {"this_property": ["Our DFT code, r²SCAN single point, 2 runs (8 atoms): 9 s (75 k-points) and 14 s (200 k-points) on 4 vCPUs (AMD EPYC).", "Our DFT code, r²SCAN single point with band energies, 2 runs (8 atoms, 75 k-points): 8 s (bands at 3 k-points) and 26 s (bands at 49 k-points) on 4 vCPUs (AMD EPYC).", "Our DFT code, r²SCAN DFPT Γ-point phonons, permittivity and Born charges with their ground state (8 atoms, 75 k-points, 7×7×7 k-mesh for the density and further k-points of its own for the field's response): 2.9 min on 4 vCPUs (Intel Xeon Platinum 8488C).", "pydefect, finite-size charge corrections: 3 s on 4 vCPUs (AMD EPYC)."]}}